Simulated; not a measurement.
{"step": "CH3CHC* → CH2CHC* + H*", "face": "Co(0001)", "about": "Part of a network of reactions for the thermal atomic layer deposition of Co on itself. The slab was cut from the crystal at rev-vdW-DF2's lattice (a = 2.478, c = 4.003 Å), and is 6.0 Å thick, with its lowest 50% of atoms held. It's a magnet in rev-vdW-DF2, with up to 1.7 μB on an atom, and the learned potentials that proposed its structures take no spin. In rev-vdW-DF2's tests of this slab with Cl, CO and an adatom, a finer k-mesh than the energies' moved an energy of adsorption by up to 0.02 eV (1.2%), a wider cell (where the site was the same) by 0.01 eV (0.7%), and more held layers by 0.02 eV (0.9%), where the percentages are of those energies' mean size. r²SCAN+rVV10 makes the clean slab a stronger magnet than rev-vdW-DF2 does (1.80 μB an atom against 1.67), and can stand apart on it: counted from CH₄ and H₂, it puts a C atom 0.67 eV higher, against at most 0.13 on the pure metals without spin.", "method": "Plane-wave PAW DFT in our DFT code. rev-vdW-DF2 made the structures and vibrations, from starts that learned potentials proposed, and r²SCAN+rVV10, optB88-vdW and RPBE are single points on those structures. optB88-vdW is close kin to rev-vdW-DF2, so their agreement shows little, and RPBE has no dispersion, so it binds large fragments too weakly. A star marks what is adsorbed. Each fragment is alone in its cell on a clean face, where a film that grows is crowded and rough. Energies are electronic, with no zero-point energy unless they say so. The slab is Co64, with its lowest 32 atoms held, in a cell of 0.85 nm² by 22.5 Å, with a dipole correction. Its k-mesh is 2×2 shifted for structures and 3×3 shifted for energies, which are extrapolated from a Gaussian smearing of 0.2 eV. Each energy had a search for lower electronic states. rev-vdW-DF2's also tested for a magnet, and the other methods have spin only where it found one. Wavenumbers are with the slab held still, so by the reduced mass the stretch of a bond to one of its atoms is too low, by up to about half where that atom is much the lighter. Reactants and products are each at their lowest found, and apart, from runs that aren't among those timed here. Atoms count as bonded within 1.22 times the sum of their covalent radii plus 0.1 Å, and hollows of different stacking aren't told apart.", "search": "The learned potential PET-MAD began 18 scans and 40 guesses with the bonds half made, and refined the lowest, which it also tried at 24 other places. Another learned potential climbed from 32 copies of the lowest tops. DFT tried 3 of the lowest paths, and a lower one may exist. Moves between sites and conformers are taken to be faster than the step. One calculator jumped between all these structures, which is the likely cause of any warning on its trajectory's energy.", "known_errors": ["Against 15 barriers of small molecules on Ru, Rh, Ir and NiAl, derived from measurements (three are those of functionals that match molecular beams, one of them RPBE), the mean absolute error was 0.41 eV (46% of the mean size) in rev-vdW-DF2, 0.50 (55%) in r²SCAN+rVV10, 0.35 (39%) in optB88-vdW and 0.16 (18%) in RPBE. On average rev-vdW-DF2 put the 7 from the gas 0.56 eV (77%) too low, the 5 splittings on the surface 0.29 eV (31%) too low and the 3 recombinations 0.28 eV (22%) too high. In rev-vdW-DF2, 29 differences between them of over 0.2 eV (0.87 on average) were 58% off, and 86% had the right sign. So rev-vdW-DF2 missed our pass mark (0.2 eV and 25%, with differences under 50% off and 85% right in sign). RPBE met it. Trends between faces are barely tested. No measured case had a halogen, a precursor or a large ligand, or was on Mo or a silicide.", "A random 162 steps were searched again on PET-MAD alone, about three times as hard and from another seed. In rev-vdW-DF2 its top was over 0.1 eV lower (about 14% of a typical barrier) in 24, and that much higher in 11. Only 10 of the lower ones were converged saddles that lead to the products, and those were at most 0.5 eV lower.", "As a test of the program alone, VASP made r²SCAN+rVV10 single points on the same structures for 1099 steps of smaller fragments without spin. Its barriers differed from our DFT code's by a mean 0.004 eV (0.6% of their mean size), and by at most 0.03."], "outcome": "The top is a saddle that was converged on DFT's forces, with a negative curvature along its mode. DFT relaxations from its two sides gave the structures before and after it. Those could stop at 0.05 eV/Å, so either may be a shelf and no true minimum.", "top_above_the_reactants_eV": {"rev-vdW-DF2": 0.84, "r²SCAN+rVV10": 0.99, "optB88-vdW": 0.95, "RPBE": 1.13, "range": "0.29 eV, 30% of their mean size (0.15 eV without RPBE)"}, "reaction_energy_eV": {"rev-vdW-DF2": -0.06, "r²SCAN+rVV10": -0.16, "optB88-vdW": 0.1, "RPBE": 0.33, "range": "0.49 eV, 302% of their mean size (0.26 eV without RPBE)", "signs": "differ"}, "rates": {"about": "By transition-state theory, at kT/h over the highest in free energy of the top and the two sides, with no tunnelling, diffusion or count of equivalent paths. Where two fragments meet, a constant is per site, and is to be multiplied by both coverages. The adsorbate's atoms vibrate harmonically on a rigid slab, with imaginary modes and those under 50 cm⁻¹ raised to that, which understates the entropy of what is loosely bound.", "°C": [200, 300, 400], "forward": {"rev-vdW-DF2_zero_point_change_to_the_top_eV": -0.17, "rev-vdW-DF2_prefactor_over_the_top_at_300_°C_per_s": "2.5e+12", "log10_rate_constant_per_s": {"rev-vdW-DF2": [5.1, 6.4, 7.4], "r²SCAN+rVV10": [3.6, 5.1, 6.3], "optB88-vdW": [4.0, 5.5, 6.6], "RPBE": [2.0, 3.9, 5.2], "range": [3.1, 2.5, 2.2], "range_without_RPBE": [1.5, 1.3, 1.1]}}, "backward": {"rev-vdW-DF2_zero_point_change_to_the_top_eV": -0.03, "rev-vdW-DF2_prefactor_over_the_top_at_300_°C_per_s": "2.3e+13", "log10_rate_constant_per_s": {"rev-vdW-DF2": [4.0, 5.7, 6.9], "r²SCAN+rVV10": [1.3, 3.5, 5.0], "optB88-vdW": [4.5, 6.1, 7.3], "RPBE": [5.0, 6.6, 7.6], "range": [3.7, 3.1, 2.6], "range_without_RPBE": [3.2, 2.6, 2.3]}}}, "in_rev-vdW-DF2": {"apart": {"CH3CHC*": "C to 3 Co; C to 1 Co", "CH2CHC*": "C to 3 Co; C to 1 Co; C to 2 Co", "H*": "H to 3 Co"}, "along_the_path": {"before": {"eV_against_the_top_on_the_structures_mesh": -0.8, "parting_C4–H5_Å": 1.1, "bonded": "C to 3 Co; C to 1 Co"}, "top": {"eV_against_the_top_on_the_structures_mesh": 0.0, "parting_C4–H5_Å": 1.57, "bonded": "C to 3 Co; C to 1 Co (×2); H to 1 Co"}, "after": {"eV_against_the_top_on_the_structures_mesh": -0.41, "parting_C4–H5_Å": 2.61, "bonded": "C to 3 Co; C to 1 Co (×2); H to 3 Co"}}, "at_the_top": {"bonds_to_the_slab_Å": {"C1–Co(s)": [1.87, 1.87, 1.91], "C2–Co(s)": [2.13], "C4–Co(s)": [2.18], "H5–Co(s)": [1.57]}, "own_bonds_Å": {"C1–C2": 1.41, "C2–H3": 1.1, "C2–C4": 1.48, "C4–H6": 1.1, "C4–H7": 1.1}, "bader_charge_e": -0.69, "bader_charges_e": {"C1": -0.53, "C2": -0.08, "H3": 0.05, "C4": -0.13, "H5": -0.1, "H6": 0.06, "H7": 0.04}, "work_function_eV": {"clean": 5.21, "with_it": 4.64}, "d_band_centre_of_the_bonded_atoms_when_clean_eV": -1.39, "moment_of_the_cell_μB": {"clean": 106.89, "with_it": 104.19}, "largest_move_of_a_slab_atom_Å": 0.14, "wavenumbers_cm-1": "969i 115 210 275 325 356 455 503 540 684 776 966 1025 1104 1170 1332 1384 1683 2967 3001 3031", "structure_Å": "C1 0.00 0.00 1.20; C2 -1.13 -0.20 2.03; H3 -1.19 -1.08 2.68; C4 -2.12 0.88 2.24; H5 -3.39 0.95 1.32; H6 -1.71 1.88 2.42; H7 -2.87 0.63 3.01; Co(s) 1.31 -0.78 0.11; Co(s) 0.09 1.43 0.00; Co(s) -1.23 -0.81 -0.01; Co(s) -2.43 1.36 0.13"}}, "run_times": ["a search for a fragment's poses with the learned potential PET-MAD (71 atoms): 538 s on 16 vCPUs (Intel Xeon).", "a search for a step's saddles with the learned potential PET-MAD (71 atoms): 350 s on 16 vCPUs (AMD EPYC).", "rev-vdW-DF2 search for a saddle and its ends in our DFT code, with the learned potential PET-MAD choosing the steps, 2 runs (71 atoms): 694 to 1,558 s each on 16 vCPUs (AMD EPYC, Intel Xeon).", "rev-vdW-DF2 relaxation of a slab in our DFT code (64 atoms): 82 s on 16 vCPUs (Intel Xeon).", "rev-vdW-DF2 single point on a slab in our DFT code, with a search for lower electronic states, 3 runs (64 to 71 atoms): 130 to 294 s each on 16 vCPUs (AMD EPYC, Intel Xeon).", "r²SCAN+rVV10 single point on a slab in our DFT code, with a search for lower electronic states, 2 runs (64 to 71 atoms): 241 to 384 s each on 16 vCPUs (AMD EPYC).", "optB88-vdW single point on a slab in our DFT code, with a search for lower electronic states, 2 runs (64 to 71 atoms): 277 to 384 s each on 16 vCPUs (Intel Xeon).", "RPBE single point on a slab in our DFT code, with a search for lower electronic states, 2 runs (64 to 71 atoms): 124 to 135 s each on 16 vCPUs (AMD EPYC).", "searches for saddles and their ends with a learned potential, and not DFT (71 atoms): 19 s on one shared H100.", "rev-vdW-DF2 force constants of an adsorbate by finite differences in our DFT code, 2 runs (71 atoms): 326 to 1,496 s each on 16 vCPUs (AMD EPYC, Intel Xeon)."]}